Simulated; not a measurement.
{"formula": "Cu2CdSiTe2S2", "space_group": "Fmm2", "property": "orbital make-up of the electronic states", "method": {"name": "r²SCAN, with Löwdin's projections of the states", "program": "our DFT code", "known_error": "In our tests on 61 crystals, our DFT code and VASP agreed within 0.05 eV on a centre and 1 point on a share nine times in ten, but another choice of orbitals often changes a share by 10 to 60% of itself, and typically moves a centre by 0.1 eV, or by 0.3 for an early metal's d and 0.7 for a metal's p."}, "notes": ["Our DFT code projects the states on free atoms' orbitals, made orthogonal by Löwdin's method, and our own script averages over energy, so counts and shares are approximate.", "A shell's centre is the mean energy of the middle 80% of its filled states, over all its element's atoms, and its marks are the means around their 10% and 90% points. Its count includes its share of the bonds, so a formally empty shell has one too.", "In our tests against measurement (in arXiv:1505.05245 and arXiv:2007.11150), r²SCAN put the d states of Zn and Cd 1.6 to 3.2 eV too high.", "Energies are from the valence-band top, and states are counted down to −12 eV, or −17 for Cd 4d, Si 3p, Te 5s, Te 5p and S 3p. A shell may have gaps between its marks, so its centre is a mean and needn't be a level. Weight in a distant band can pull a mark far out, and the centre too.", "The shares of the highest filled and the lowest empty state are means over any states that are degenerate with them. Those within 0.3 eV can differ, since a flatter band nearby can outweigh that state.", "These states are calculated without spin–orbit coupling, which would split Te 5p.", "The remaining notes are on the crystal's structure and ground state.", "r²SCAN puts Cu's and Ag's filled d levels too high, so such a compound's gap is typically 0.6 to 1.1 eV too narrow, and can close."], "caution": "Some of these results are doubtful; see the notes after them.", "values": {"filled_shells": {"Cu 3d": {"electrons_per_atom": 9.8, "centre_eV": -2.09, "lower_mark_eV": -3.6, "upper_mark_eV": -1.0}, "Cd 4d": {"electrons_per_atom": 10.0, "centre_eV": -9.22, "lower_mark_eV": -9.4, "upper_mark_eV": -9.0}, "Si 3p": {"electrons_per_atom": 2.3, "centre_eV": null, "lower_mark_eV": null, "upper_mark_eV": -2.3}, "Te 5s": {"electrons_per_atom": 1.8, "centre_eV": -11.7, "lower_mark_eV": -12.5, "upper_mark_eV": -6.4}, "Te 5p": {"electrons_per_atom": 4.6, "centre_eV": -3.18, "lower_mark_eV": -5.9, "upper_mark_eV": -0.7}, "S 3p": {"electrons_per_atom": 4.8, "centre_eV": -4.32, "lower_mark_eV": -6.8, "upper_mark_eV": -1.4}}, "shares_within_0.3_eV_of_the_valence_band_top_percent": {"Te 5p": 56, "Cu 3d": 32, "S 3p": 6, "Si 3p": 1, "the rest": 4}, "shares_within_0.3_eV_of_the_conduction_band_bottom_percent": {"Te 5p": 13, "Cu 3d": 7, "S 3p": 6, "Si 3p": 6, "Te 5s": 2, "the rest": 64}, "shares_of_the_highest_filled_state_percent": {"Te 5p": 68, "Cu 3d": 29, "the rest": 3}, "shares_of_the_lowest_empty_state_percent": {"Te 5p": 12, "Cu 3d": 10, "Si 3p": 7, "Te 5s": 5, "S 3p": 1, "the rest": 66}}, "structure": {"cell": {"a": 8.194, "b": 8.265, "c": 11.006}, "sites": [["Cu", "8b", 0.25, 0.25, 0], ["Cd", "4a", 0, 0, 0.2079], ["Si", "4a", 0, 0, 0.7114], ["Te", "8c", 0, 0.231, 0.859], ["S", "8d", 0.2143, 0, 0.5947]], "relaxed_in": "r²SCAN", "starting_structure": "a calculated one from the Open Quantum Materials Database"}, "ground_state": {"method": "r²SCAN", "program": "our DFT code", "energy_above_hull_meV_per_atom": 77, "magnetic_order": "none"}, "notes_on_the_results": {"notes": ["Part of Si 3p lies far down, among the s bands, which pull its lower mark down to −13.6 eV, and can pull its centre too, which comes out at −6.58 eV, so neither is given as a value.", "The rest of the states lies in shells that aren't named, such as most elements' outer s, or in no orbital, as between the atoms. At the conduction-band bottom it is so large that the named shells are a poor description. Most metals' empty p shells aren't projected on, so their neighbours' counts and shares take in part of that weight."]}, "run_times": {"this_property": ["Our DFT code, r²SCAN single point with density of states (8 atoms, 6×6×6 k-mesh, 11×11×11 k-mesh for the density of states): 30 s on 16 vCPUs (AMD EPYC)."]}}